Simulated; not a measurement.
{"property": "core-level binding energies and their shifts (XPS)", "surface": "bare Ru(0001)", "species": "SF4 (sulfur tetrafluoride), adsorbed whole. Its S is bonded to 2 Ru of the surface; 2 of its F are each bonded to 1 Ru of the surface.", "structure_from": "r²SCAN+rVV10 in our DFT code relaxed it, after a search with a learned potential. It's the lowest structure found in which the adsorbate stays whole, but the search also met a lower product of a reaction. In that functional it lies at -1.68 eV from the clean slab and the free adsorbate.", "series": ["Core levels after adsorption of fluorinating gases on bare Ru(0001), changing the gas", "Core levels after adsorption of compounds of S on bare Ru(0001), changing the ligands", "Core levels after adsorption of the compounds MF4 on bare Ru(0001), changing the central atom M", "Core levels after adsorption of SF4 on the close-packed faces of bare metals, changing the metal", "Core levels after adsorption of SF4 on the metals, nitrides and oxides that meet in selective deposition, changing the surface", "Core levels after adsorption of SF4 on Ru(0001), changing how the surface is ended"], "slab": "The slab was cut from the bulk crystal, with 4 atomic layers. The lowest 2 are held at the bulk's places. Here its cell has 64 Ru, S and 4 F in all, on 1.01 nm², which makes 0.99 of the added species per nm².", "definition": "A binding energy is the energy that takes one electron out of that atom's core shell, with the other electrons relaxed and the nuclei held, as in the main line of an X-ray photoelectron spectrum (XPS). It counts from the Fermi level. For a shift from a gas, the clean face's work function is added. A shift is this line less the other, so that a positive one is a higher binding energy. Its initial-state part is the change in the depth of the shell's Kohn–Sham level without a hole, and its final-state part is the rest, which is negative where the hole is better screened. Satellites, multiplets and vibrations are left out.", "method": "Plane-wave PAW DFT in VASP 6.6.1, in r²SCAN, RPBE and PBEsol, all on that one structure, with a cutoff of 450 eV, real-space projectors, Gaussian smearing of 0.15 eV, a shifted 3×3 mesh, and the Coulomb kernel cut off across the vacuum. The PAW files are Ru, S_GW and F. Each energy is the difference of two self-consistent total energies, with and without the hole (ΔSCF). The hole is spherical and has no spin, and the rest of the core is frozen. The runs have no spin. The electron goes to the Fermi level. Our own classical correction, for a charge and its mirror image with the calculated dipole, takes out the repulsion of the hole's periodic images. Charges are Bader's, from critic2, and count the hole's own. They're only a rough guide to a shift, since a hole makes its atom's basin swell, and the border between two atoms of one element moves easily. So a species' gain of Bader electrons overstates what the hole draws from the slab, most of all where its atom is bonded to the surface. A bond here is a distance within about 0.4 Å of the sum of two covalent radii.", "scale": "The calculation gives only differences, so each functional is made to match one measured line of each element, which no shift depends on: S 2p3/2 at 170.2 eV in H2S gas (as given by Jolly, 1980); F 1s at 694.31 eV in HF gas (as given by Beach, 1985); Ru 3d5/2 at 280 eV from the Fermi level in ruthenium (as given by the X-Ray Data Booklet).", "known_errors": "Our lab check was on faces of metals, clean and with atoms or small molecules. r²SCAN missed 19 measured shifts of the substrate's own top atoms by 0.07 eV on average, or 20% of their mean size (RPBE by 0.06 eV and PBEsol by 0.06 eV), and by 0.1 at most, and had the right sign in 15 of the 15 of 0.2 eV or more. It missed 34 binding energies by 0.20 eV on average, or 0.05% (RPBE by 0.26 eV and PBEsol by 0.27 eV), and by 0.7 at most. In a change of those from one species or surface to another it missed by 0.29 eV, or 23% of the changes' mean size. That met our own marks. It had no case like this one, with such a species on this sort of substrate, so these values' errors may be larger. On the molecules by which we chose the PAW files, r²SCAN's shifts differed on average from those of all-electron PySCF, whose whole core relaxes, by 0.29 eV for S (6%; 6 molecules; 0.05 eV in the final-state part alone), 0.03 eV for F (3%; 8 molecules; 0.01 eV in the final-state part alone) and 0.34 eV for Ru (5%; 3 molecules; 0.07 eV in the final-state part alone). In tests on Al, Cu or Ru, a line moved by 0.02 eV on average and 0.07 at most with the holes twice as far apart, at the same coverage (6 holes, in PBEsol); by 0.01 eV on average and 0.02 at most with a finer k-mesh (6 holes, in PBEsol); by 0.04 eV on average and 0.14 at most with a cutoff of 600 eV and exact projectors (6 holes, in r²SCAN). At the top of a tall species the holes' distance moved one by 0.11 eV. No thicker slab of a metal was tested. No shift of a surface species from a free molecule was checked against measurements, and such a one also has the error of the face's vacuum level. The lines are for this coverage, and include the field of the species in the other cells. In three PBEsol tests outside metals, a quarter of the coverage moved a line by 0.14 to 0.37 eV, or 14 to 27% of the species' change to the vacuum level. A line also depends on its structure: bonds 0.02 Å shorter moved one molecule's Hf 4f by 0.22 eV.", "substrate": {"about": "Its own lines are of a hole in a supercell of 96 atoms of the bulk crystal, at the slab's calculated lattice. The scales' crystals have lattices of their own, so even a pure metal's line can differ a little from the one that sets its scale.", "binding_energy_eV": {"Ru 3d5/2": {"r²SCAN": 279.99, "RPBE": 280.0, "PBEsol": 279.99}}, "clean_face's_work_function_eV": {"r²SCAN": 5.05, "RPBE": 4.87, "PBEsol": 5.17}, "work_function_with_the_species_in_r²SCAN_eV": 5.68}, "lines": [{"line": "S 2p3/2", "atom": "S1", "which_is": "S in SF4, bonded to 4 F, and to 2 Ru of the surface", "atoms_like_it_with_itself": 1, "bond_lengths_ang": {"F": [1.63, 1.64, 1.82, 1.85], "surface Ru": [2.36, 2.36]}, "height_over_the_clean_face's_outermost_heavy_atom_ang": 2.0, "binding_energy_eV": {"r²SCAN": 166.39, "RPBE": 166.27, "PBEsol": 166.26}, "shifts": [{"from": "free SF4's S bonded to 4 F", "eV": {"r²SCAN": -5.97, "RPBE": -5.86, "PBEsol": -5.61}, "initial-state_part_in_r²SCAN_eV": -1.21, "final-state_part_in_r²SCAN_eV": -4.76}], "in_r²SCAN": {"bader_charge_without_and_with_the_hole_e": [1.7, 1.14], "species'_gain_of_bader_electrons_with_the_hole": 1.05, "correction_for_the_hole's_images_already_included_eV": 0.0}}, {"line": "F 1s", "atom": "F2", "which_is": "F in SF4, bonded to S, and to Ru of the surface", "atoms_like_it_with_itself": 2, "bond_lengths_ang": {"S": [1.85], "surface Ru": [2.18]}, "height_over_the_clean_face's_outermost_heavy_atom_ang": 2.1, "binding_energy_eV": {"r²SCAN": 683.82, "RPBE": 683.77, "PBEsol": 683.87}, "shifts": [{"from": "free SF4's F bonded to S (the mean of 2 such atoms, at 692.80 eV in r²SCAN)", "eV": {"r²SCAN": -3.93, "RPBE": -3.99, "PBEsol": -3.77}, "initial-state_part_in_r²SCAN_eV": -0.15, "final-state_part_in_r²SCAN_eV": -3.78}], "in_r²SCAN": {"bader_charge_without_and_with_the_hole_e": [-0.6, -0.02], "species'_gain_of_bader_electrons_with_the_hole": 0.61, "correction_for_the_hole's_images_already_included_eV": -0.01}}, {"line": "F 1s", "atom": "F3", "which_is": "F in SF4, bonded to S", "atoms_like_it_with_itself": 2, "bond_lengths_ang": {"S": [1.63]}, "height_over_the_clean_face's_outermost_heavy_atom_ang": 3.2, "binding_energy_eV": {"r²SCAN": 684.46, "RPBE": 684.41, "PBEsol": 684.46}, "shifts": [{"from": "free SF4's F bonded to S (the mean of 2 such atoms, at 695.08 eV in r²SCAN)", "eV": {"r²SCAN": -5.57, "RPBE": -5.51, "PBEsol": -5.33}, "initial-state_part_in_r²SCAN_eV": -2.0, "final-state_part_in_r²SCAN_eV": -3.57}], "in_r²SCAN": {"bader_charge_without_and_with_the_hole_e": [-0.64, 0.01], "species'_gain_of_bader_electrons_with_the_hole": 0.72, "correction_for_the_hole's_images_already_included_eV": -0.05}}, {"line": "Ru 3d5/2", "atom": "Ru4", "which_is": "surface Ru bonded to 9 Ru, and to F of the species", "atoms_like_it_with_itself": 2, "bond_lengths_ang": {"Ru": "2.57 to 2.72", "species F": [2.18]}, "height_over_the_clean_face's_outermost_heavy_atom_ang": 0.0, "binding_energy_eV": {"r²SCAN": 279.79, "RPBE": 279.8, "PBEsol": 279.83}, "shifts": [{"from": "the substrate's own line", "eV": {"r²SCAN": -0.2, "RPBE": -0.2, "PBEsol": -0.17}, "initial-state_part_in_r²SCAN_eV": -0.14, "final-state_part_in_r²SCAN_eV": -0.06}], "in_r²SCAN": {"bader_charge_without_and_with_the_hole_e": [0.16, -0.13], "correction_for_the_hole's_images_already_included_eV": 0.0}}, {"line": "Ru 3d5/2", "atom": "Ru5", "which_is": "surface Ru bonded to 9 Ru, and to S of the species", "atoms_like_it_with_itself": 2, "bond_lengths_ang": {"Ru": "2.61 to 2.72", "species S": [2.36]}, "height_over_the_clean_face's_outermost_heavy_atom_ang": 0.0, "binding_energy_eV": {"r²SCAN": 279.61, "RPBE": 279.63, "PBEsol": 279.64}, "shifts": [{"from": "the substrate's own line", "eV": {"r²SCAN": -0.38, "RPBE": -0.37, "PBEsol": -0.36}, "initial-state_part_in_r²SCAN_eV": -0.38, "final-state_part_in_r²SCAN_eV": 0.0}], "in_r²SCAN": {"bader_charge_without_and_with_the_hole_e": [0.03, -0.27], "correction_for_the_hole's_images_already_included_eV": 0.0}}], "agreement_of_the_functionals": {"shifts_whose_sign_they_agree_on": 5, "shifts_whose_sign_they_disagree_on": 0, "their_mean_span": "0.18 eV, or 5% of the shifts' mean size"}, "clean_face's_top_atoms'_binding_energies_in_r²SCAN_eV": ["Ru bonded to 9 Ru, 0.0 Å deep: 279.65", "Ru bonded to 12 Ru, 2.0 Å deep: 280.16"], "structure": {"about": "In Å, with z along the outward normal. The atoms with lines are numbered, and the rest of the species and the slab's nearest atoms follow.", "cell_ang": [[10.788, 0.0, 0.0], [-5.394, 9.343, 0.0], [0.0, 0.0, 20.0]], "atoms": ["S1 0.00 0.00 0.00", "F2 0.01 1.84 0.16", "F3 1.12 0.01 1.19", "Ru4 0.00 2.38 -1.95", "Ru5 1.36 0.01 -1.93", "F -1.11 0.02 1.20", "F -0.01 -1.82 0.19", "Ru 0.00 -2.34 -1.96", "Ru -1.36 0.01 -1.93", "Ru -1.35 3.13 -4.01", "Ru 1.35 3.14 -4.01", "Ru 1.35 -1.54 -4.03", "Ru 0.00 0.80 -4.03", "Ru 2.70 0.79 -4.03", "Ru 4.05 0.02 -1.97", "Ru -1.36 4.71 -1.97", "Ru 2.72 -2.32 -1.97", "Ru 1.36 4.71 -1.97", "Ru -2.72 2.37 -1.97", "Ru 2.72 2.37 -1.97", "Ru 2.67 7.02 -1.97"]}, "run_times": ["the ground state of a slab in VASP, in PBEsol and then RPBE and then r²SCAN (69 atoms): 1,174 s on 16 vCPUs (AMD EPYC).", "a core hole of a slab in VASP, in PBEsol and then RPBE and then r²SCAN, 5 runs (69 atoms): 1,432 to 1,958 s each on 16 vCPUs (AMD EPYC)."]}